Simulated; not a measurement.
{"formula": "CdTe", "space_group": "P6_422", "property": "point defect", "of": {"defect": "F on Te's site"}, "method": {"name": "DD-RSH-CAM supercell at one k-point, with the atoms held where r²SCAN+rVV10 left them after a search in PBEsol, and corrected for its size", "program": "VASP 6.6.1, with our DFT code for the band gap and the permittivities, and pydefect 0.10.1 for the correction", "known_error": "Seventeen donors' levels were 0.19 eV from measured ones on average, but the six deeper than 0.1 eV were 0.4 off and the worst 1.7."}, "notes": ["Charges from +1 to −1 were calculated, in a supercell of 54 atoms whose images lie 13.0 Å apart. There, at one mean-value k-point, away from Γ, VASP relaxed twelve defect structures with PBEsol, and then, with r²SCAN+rVV10, the best at each charge that the defect held. A relaxation stops, often at its first step in the second functional, once it is predicted to gain under 4 meV more in the first or 8 meV in the second, and that gain is counted. One that runs out of steps may have up to 50 meV left. The size correction (after Kumagai and Oba) uses a static permittivity of 17.2 to 17.9 by axis.", "Only the nearest neighbours are listed, so longer bonds may be left out.", "A shallow level's depth isn't the hybrid's own, since the model takes its mass and permittivity from the study in r²SCAN.", "The remaining notes are on the crystal's structure and ground state.", "A real form can lie above another if it is made at high pressure or temperature. DFT can also misrank two forms, as r²SCAN puts rutile above anatase, and hcp Co above bcc.", "Without spin–orbit coupling, a narrow gap in r²SCAN+rVV10 of a compound of Sb, Te, Hg or Tl can be too wide as well as too narrow."], "values": {"host_band_gap_eV": 1.13, "stable_charges": [1, 0], "transition_levels": [{"charges": "+1/0", "above_valence_band_eV": 1.13, "below_conduction_band_eV": 0.0, "kind": "shallow donor"}]}, "measured": ["Measured on CdTe (F-43m): defect level below the conduction band 13.71 meV (for F, donor, Te site, tentative assignment, photoluminescence)."], "structure": {"cell": {"a": 4.526, "c": 10.426}, "sites": [["Cd", "3c", 0.5, 0, 0], ["Te", "3d", 0.5, 0, 0.5]], "relaxed_in": "r²SCAN+rVV10", "starting_structure": "a calculated one from the Materials Project"}, "ground_state": {"method": "r²SCAN+rVV10", "program": "our DFT code", "energy_above_hull_meV_per_atom": 72, "magnetic_order": "none"}, "notes_on_the_results": {"notes": ["VASP then ran DD-RSH-CAM on three of the defect's structures and on the perfect cell, with the atoms held. Those are the states that were stable in r²SCAN or might become so, and the hybrid hasn't tested any other charge. The valence-band top is the perfect cell's highest level, moved by r²SCAN's step from its k-point to the true top, and the gap of 1.1 eV is DD-RSH-CAM's by our DFT code. These values leave out spin–orbit coupling, which narrows the ground state's gap by 0.09 eV. DD-RSH-CAM's share of exact exchange falls from 100% at short range to 10% at long range, which is the inverse of the crystal's electronic permittivity, and is half way between at 0.4 Å.", "As the Fermi level rises through the gap, the defect's charge goes from +1 to 0. (+1/0) is shallow: no deeper state of its electron was found, and a hydrogen-like model with a calculated band mass of 0.089 free-electron masses binds it by under 0.01 eV. No negative state was found to be stable in the gap (though the crossing (+1/−1) lies only 0.05 eV inside the conduction band).", "Counting from the valence-band top, the study from r²SCAN+rVV10's energies, in HSE06's gap of 0.9 eV, has (+1/0) shallow, under 0.01 eV from the conduction-band bottom by a hydrogen-like model.", "At a charge of +1, it has 3 Cd at 2.28 to 2.63 Å, where Te had 4 Cd at 2.85 Å (of which 1 Cd is now 4.57 Å away), and lies 0.7 Å off the site, and one Cd atom has moved 1.2 Å away from the defect's site.", "The remaining notes are on the crystal's structure and ground state.", "The crystal's relaxation began in space group P3_121 with 6 atoms in the primitive cell, and ended within 0.03 Å of the higher symmetry of space group P6_422.", "The crystal lies 72 meV per atom above another structure of this formula, a measured one (COD 9008840) in space group F-43m."]}, "run_times": {"this_property": ["Our DFT code, r²SCAN DFPT permittivity and Born charges with their ground state (6 atoms, 243 k-points, further k-points of its own for the field's response): 38 s on 16 vCPUs (AMD EPYC).", "Our DFT code, RPA@r²SCAN dielectric matrix at one q-point with its ground state (6 atoms, 4 k-points, 771 empty bands, 150 eV screening cutoff): 14 s on 16 vCPUs (AMD EPYC).", "Our DFT code, DD-RSH-CAM single point (6 atoms, 72 k-points): 30 s on 16 vCPUs (AMD EPYC).", "Our DFT code, DD-RSH-CAM's screened stand-in single point with band energies (6 atoms, 72 k-points, bands at 1 k-point): 47 s on 16 vCPUs (AMD EPYC).", "Our DFT code, r²SCAN single point, 2 runs (6 atoms): 9 s (75 k-points) and 12 s (243 k-points) on 4 vCPUs (AMD EPYC).", "Our DFT code, r²SCAN single point with band energies, 2 runs (6 atoms, 144 k-points): 11 s (bands at 6 k-points) and 19 s (bands at 70 k-points) on 4 vCPUs (AMD EPYC).", "Our DFT code, HSE06 single point with band energies (6 atoms, 72 k-points, bands at 1 k-point): 45 s on 16 vCPUs (AMD EPYC).", "Our DFT code, r²SCAN single point with band energies (6 atoms, 144 k-points, bands at 4 k-points): 11 s on 4 vCPUs (AMD EPYC).", "Our DFT code, r²SCAN DFPT Γ-point phonons, permittivity and Born charges with their ground state (6 atoms, 144 k-points, further k-points of its own for the field's response): 56 s on 16 vCPUs (AMD EPYC).", "pydefect, finite-size charge corrections, 12 runs: 2 to 3 s each on 4 vCPUs (AMD EPYC), summing to 29 s.", "Its runs, timed or not, include those on the perfect crystal, and the semilocal search for the defect's structures."]}}